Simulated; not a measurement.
{"formula": "Ag3Sn2Ge3P6", "space_group": "I-43m", "property": "large polarons", "method": {"name": "r²SCAN, by Fröhlich's model and Feynman's solution of it, from the band masses, the Born charges and the vibrations at Γ", "program": "dft", "known_error": "In our tests on six simple semiconductors and halides, the electrons' coupling lay within 20% of the value that follows from measurements in five (listed by Devreese, arXiv:cond-mat/0004497) and was half of it in CuCl (whose measured phonon we took from memory), and holes, edges of d or f bands and compounds of Pb, Bi or Po weren't tested."}, "notes": ["Spin–orbit coupling is left out. Where an edge is made of the levels of Sn, other than s levels, it can change that carrier's mass severalfold, and the other values change with the mass.", "Masses are in electron masses, at the polar phonons' energy from each band edge, and α is the Fröhlich coupling. The model leaves out short-range forces, which can trap a carrier whatever its α.", "Here k is in the reciprocal vectors of the cell that is given."], "caution": "Some of these results are doubtful; see the notes after them.", "structure": {"cell": {"a": 10.541}, "sites": [["Ag", "12e", 0.1941, 0, 0], ["Sn", "8c", 0.2064, 0.2064, 0.2064], ["Ge", "12d", 0.25, 0.5, 0], ["P", "24g", 0.1253, 0.1253, 0.6341]], "relaxed_in": "r²SCAN", "starting_structure": "a measured one from the Crystallography Open Database"}, "values": {"electron_frohlich_coupling": null, "electron_polaron_binding_meV": null, "electron_polaron_mass_m_e": null, "hole_frohlich_coupling": null, "hole_polaron_binding_meV": null, "hole_polaron_mass_m_e": null, "mean_longitudinal_polar_phonon_meV": null}, "ground_state": {"method": "r²SCAN", "program": "dft", "energy_above_hull_meV_per_atom": 0, "magnetic_order": "none"}, "notes_on_the_results": {"notes": ["A polar vibration is so soft that the coupling depends on small errors in the forces. The lowest polar one lies at 54 cm⁻¹, and its kinetic energy is 50% Ag, 30% Sn and 10% Ge. Adding (2.5 meV)² to the square of each vibration's energy changes the coupling by more than our limit of 8%.", "ε∞ is 20.71 and ε₀ is 23.8, and 1/ε∞ − 1/ε₀, as a mean over directions, is 0.00618. The longitudinal polar modes that screen most lie between 7 and 44 meV. One mean stands for them only roughly. Of all this, only ε∞ counts as a value.", "Electrons, at a point near k = (0.71, 0, 0): the conductivity mass is 0.19, and α uses ⟨√m⟩² = 0.20. Summed over the polar modes, α is 0.08, and with a mean phonon of 18 meV the length √(ħ/2mω) is 32.5 Å. The polaron is bound by 1.5 meV, and its mass is 0.19. None of these numbers for the electrons counts as a value, since they rest on that soft vibration.", "Holes, at a point near k = (0.72, 0.22, 0.17): the conductivity mass is 0.63, and α uses ⟨√m⟩² = 0.82. Summed over the polar modes, α is 0.17, and with a mean phonon of 18 meV the length √(ħ/2mω) is 16.0 Å. The polaron is bound by 3.0 meV, and its mass is 0.65. With the band's anisotropy, the coupling is taken to add to the polaron's mass as α = 0.23 would in a round band. By direction and band, the masses run from about 0.25 to 2.2 or more, so one mass stands for them only roughly. None of these numbers for the holes counts as a value, since they rest on that soft vibration.", "With so narrow a calculated gap, ε∞ and a light band's mass can be far off, and the polarons' values with them.", "The remaining notes are on the crystal's structure and ground state.", "The ground state's band edges weren't searched for again with spin–orbit coupling, so its gap with that may be too wide.", "In r²SCAN, a gap as narrow as this crystal's is often half the real one, or less."]}, "run_times": {"this_property": ["r²SCAN DFPT Γ-point phonons, permittivity and Born charges with their ground state (28 atoms, 4×4×4 k-mesh, further k-points of its own for the field's response): 6.7 min on 16 vCPUs (AMD EPYC).", "r²SCAN single point with band energies, 2 runs (28 atoms, 4×4×4 k-mesh): 52 s (bands at 50 k-points) and 3.5 min (bands at 393 k-points) on 16 vCPUs (AMD EPYC).", "r²SCAN single point with band energies, 3 runs (28 atoms, 4×4×4 k-mesh): from 26 s (bands at 1 k-point) to 56 s (bands at 6 k-points) on 4 vCPUs (AMD EPYC), summing to 2.1 min.", "Together these used 3.1 vCPU-hours."]}}